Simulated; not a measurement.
{"formula": "CoMn3O8", "space_group": "P6_3mc", "property": "relaxed structure and formation energy", "method": {"name": "r²SCAN+U (U = 2.3 eV on Co and 1.7 eV on Mn)", "program": "dft", "known_error": "On oxides and halides with a U in our tests, it missed measured formation enthalpies by 0.03 eV per atom and volumes by 1% on average. Its competing phases and elements may have used any of our builds. Put on one zero, their energies agreed within 0.13 meV per atom in nine of ten, but about one magnetic run in fifty ended in another state."}, "notes": ["A learned potential took the relaxation's first steps, and DFT finished it. No distortion of lower symmetry was looked for, except any that an order of spins or orbitals brings, so the crystal may be unstable against one.", "The hull is built from a list of measured and predicted phases of these elements, in the same method. Most of those were relaxed by a learned potential and then loosely by DFT, which in a few left the potential's cell as it was.", "The energies of the metals with a U, and of O₂, F₂ and Cl₂, each have a shift that is fitted to measured formation enthalpies.", "A label such as O1 counts that element's sites, in the structure's order.", "The formation energy is relative to Co's fitted energy, Mn's fitted energy and O₂'s fitted energy.", "The relaxed crystal is itself among the listed phases, one from the Materials Project.", "In our tests on oxides, the gap in r²SCAN with a U missed measured ones by 0.5 eV on average, and was about as often too wide as too narrow.", "r²SCAN+U can choose the wrong magnetic order, or give one to a crystal that really has none."], "caution": "Some of these results are doubtful; see the notes after them.", "values": {"formation_energy_eV_per_atom": -1.539, "energy_above_hull_meV_per_atom": 92, "band_gap_eV": 1.02, "gap_is_direct": false, "least_direct_gap_eV": 1.14, "density_g_per_cm3": 4.94, "volume_Å3_per_atom": 9.85, "magnetic_order": "ferrimagnetic", "kind_of_order_is_decided_in_this_method": true, "net_moment_μB_per_formula_unit": 8.0, "dimensions_of_bonding": 3, "is_polar": true, "nearest_neighbours_Å": {"Co–O": 1.87, "Mn–O": 1.88}, "neighbours": {"Co": "6 O (3 at 1.87 and 3 at 1.88 Å) [CoO₆ octahedron, angles 82 to 96°]", "Mn": "6 O (2 at 1.88, 2 at 1.90 and 2 at 1.91 Å) [MnO₆ octahedron, angles 80 to 98°]", "O1": "3 Mn at 1.88 Å", "O2": "3 Mn at 1.88 Å", "O3": "1 Co at 1.88 Å and 2 Mn at 1.90 Å", "O4": "1 Co at 1.87 Å and 2 Mn at 1.91 Å"}, "shortest_distances_of_other_pairs_Å": {"Mn–Mn": 2.81, "Co–Mn": 2.86}, "lowest_mixture_of_other_formulas": [{"formula": "MnO2", "space_group": "P4_2/mnm", "share_of_atoms": 0.75, "formation_energy_eV_per_atom": -1.836, "structure_is_from": "the Materials Project"}, {"formula": "Co3O4", "space_group": "Fd-3m", "share_of_atoms": 0.194, "formation_energy_eV_per_atom": -1.309, "structure_is_from": "the Materials Project"}, {"formula": "O2", "share_of_atoms": 0.056}], "energy_above_that_mixture_meV_per_atom": 92}, "structure": {"cell": {"a": 5.66, "c": 8.519}, "sites": [["Co", "2b", "1/3", "2/3", 0], ["Mn", "6c", 0.1676, 0.8324, 0.2766], ["O", "2a", 0, 0, 0.1683], ["O", "2b", "1/3", "2/3", 0.3886], ["O", "6c", 0.169, 0.831, 0.8862], ["O", "6c", 0.4781, 0.5219, 0.1435]], "relaxed_in": "r²SCAN+U (U = 2.3 eV on Co and 1.7 eV on Mn)", "before_relaxation": {"source": "a calculated one from the Materials Project", "space_group": "P6_3mc", "cell": {"a": 5.769, "c": 8.64}, "sites": [["Co", "2b", "1/3", "2/3", 0], ["Mn", "6c", 0.1678, 0.8322, 0.2775], ["O", "2a", 0, 0, 0.1707], ["O", "2b", "1/3", "2/3", 0.3885], ["O", "6c", 0.1702, 0.8298, 0.8875], ["O", "6c", 0.4769, 0.5231, 0.1434]]}}, "notes_on_the_results": {"notes": ["Through its 6 O, Co shares edges with 3 Mn, and corners with 6 Mn. Through its 6 O, Mn shares edges with 1 Co and 4 Mn, and corners with 2 Co.", "Another structure of this formula, one from the Materials Project in space group R-3m, is level with the crystal, and its volume is about 11% larger.", "The gap depends on the magnetic order: on the k-points of the final runs in r²SCAN+U, an order with opposed spins at +2.1 meV per Co or Mn atom has a gap about 0.4 eV wider than the given order's.", "Occupations of the d shells' natural orbitals, out of 1 for each spin, with U = 2.3 eV on Co and 1.7 eV on Mn: Co, majority 0.99 × 3, 0.51 × 2 and minority 0.99 × 2, 0.41 × 2, 0.28; Mn, majority 0.99 × 3, 0.50, 0.49 and minority 0.33, 0.32, 0.15, 0.12, 0.11.", "The electrons with a U may settle in several states, and this is the lowest that a search found in this cell.", "The band gap is indirect, from a point near k = (0.33, 0.33, 0.3) to a point near k = (0.17, 0, 0). Both edges of the gap belong to the majority spin. The least direct gap within one spin lies at a point near k = (0.21, 0.17, 0). Here k is in the reciprocal axes of the conventional cell."]}, "run_times": {"relaxation_and_ground_state": ["The learned potential PET-OMat, first guess at the structure, which DFT may not use (24 atoms): 12 s on 4 vCPUs (AMD EPYC).", "r²SCAN+U single point, 14 runs (24 atoms, 48 k-points): from 15 s (light settings) to 42 s (spin-polarised, light settings) on 4 vCPUs (AMD EPYC), summing to 6.9 min.", "r²SCAN+U single point, 30 runs (spin-polarised): from 9 s (24 atoms, 48 k-points, light settings) to 26 s (24 atoms, 245 k-points) on 16 vCPUs, summing to 7.4 min.", "r²SCAN+U search for the lowest filling of the orbitals, 2 runs (24 atoms, 18 k-points, spin-polarised, light settings): 34 s to 2.2 min each on 4 vCPUs (AMD EPYC).", "r²SCAN+U relaxation, 4 runs (24 atoms, spin-polarised): from 14 s (48 k-points, 5 steps) to 31 s (100 k-points, 8 steps) on 16 vCPUs (AMD EPYC), summing to 85 s.", "r²SCAN+U single point with band energies, 2 runs (24 atoms, 245 k-points, spin-polarised): 27 s (bands at 51 k-points) and 29 s (bands at 41 k-points) on 16 vCPUs (AMD EPYC).", "Together these used 3.3 vCPU-hours."]}}